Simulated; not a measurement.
{"formula": "V3CoRh6", "space_group": "P2_1/m", "property": "relaxed structure and formation energy", "method": {"name": "r²SCAN", "program": "dft", "known_error": "On magnetic metals in our tests, it missed measured formation enthalpies by 0.08 eV per atom and volumes by 2% on average. Its competing phases and elements may have used any of our builds. Put on one zero, their energies agreed within 0.13 meV per atom in nine of ten, but about one magnetic run in fifty ended in another state."}, "notes": ["A learned potential took the relaxation's first steps, and DFT finished it. No distortion of lower symmetry was looked for, except any that an order of spins or orbitals brings, so the crystal may be unstable against one.", "The hull is built from a list of measured and predicted phases of these elements, in the same method. Most of those were relaxed by a learned potential and then loosely by DFT, which in a few left the potential's cell as it was.", "In our tests the cohesive energies of 22 transition metals missed by 0.4 eV per atom on average, and a compound carries its elements' errors in proportion.", "The states at the Fermi level are averaged over about 0.1 eV.", "A label such as V1 counts that element's sites, in the structure's order.", "The formation energy is relative to bcc V, ferromagnetic fcc Co (lower in r²SCAN than its usual form) and fcc Rh.", "Our list of phases has no other structure of this formula, so none was compared.", "r²SCAN puts the magnetic metals Cr, Fe and Co too low in energy beside many of their compounds, so one that has been made can seem unstable, most of all where that element is among its competing phases. In our tests, the formation energies of CoSb, Co₂P, Zr₂Co, HfCo₂, FeGe, FeSi and Cr₃Si lay about 0.1 to 0.2 eV per atom above measured ones, but those of Pt's alloys with Cr or Fe (CrPt₃, FePt, FePt₃ and Fe₃Pt) lay about as far below.", "r²SCAN can give a metal moments that are too large, or that the real one lacks, and can choose the wrong order."], "structure": {"cell": {"a": 7.124, "b": 4.253, "c": 9.326, "beta": 109.97}, "sites": [["V", "2e", 0.0897, 0.25, 0.2331], ["V", "2e", 0.2979, 0.25, 0.0257], ["V", "2e", 0.6866, 0.25, 0.6249], ["Co", "2e", 0.9051, 0.25, 0.4359], ["Rh", "2e", 0.0854, 0.25, 0.7229], ["Rh", "2e", 0.2875, 0.25, 0.5276], ["Rh", "2e", 0.4953, 0.25, 0.3284], ["Rh", "2e", 0.4977, 0.25, 0.8352], ["Rh", "2e", 0.7052, 0.25, 0.1358], ["Rh", "2e", 0.8926, 0.25, 0.9276]], "relaxed_in": "r²SCAN", "before_relaxation": {"source": "a calculated one from the Alexandria database", "space_group": "P2_1/m", "cell": {"a": 7.184, "b": 4.285, "c": 9.369, "beta": 109.87}, "sites": [["V", "2e", 0.0866, 0.25, 0.2365], ["V", "2e", 0.2965, 0.25, 0.0275], ["V", "2e", 0.6861, 0.25, 0.6269], ["Co", "2e", 0.9047, 0.25, 0.4348], ["Rh", "2e", 0.0844, 0.25, 0.7219], ["Rh", "2e", 0.2857, 0.25, 0.5266], ["Rh", "2e", 0.4948, 0.25, 0.3294], ["Rh", "2e", 0.4988, 0.25, 0.8356], ["Rh", "2e", 0.7059, 0.25, 0.1368], ["Rh", "2e", 0.8929, 0.25, 0.9267]]}}, "values": {"formation_energy_eV_per_atom": -0.35, "energy_above_hull_meV_per_atom": 37, "cohesive_energy_eV_per_atom": 5.49, "band_gap_eV": 0.0, "states_at_fermi_level_per_eV_per_atom": 0.77, "unenhanced_sommerfeld_coefficient_mJ_per_K2_per_mol_of_atoms": 1.81, "density_g_per_cm3": 10.37, "volume_Å3_per_atom": 13.28, "magnetic_order": "ferrimagnetic", "kind_of_order_is_decided_in_this_method": true, "net_moment_μB_per_formula_unit": 0.1, "dimensions_of_bonding": 3, "is_polar": false, "nearest_neighbours_Å": {"Co–Rh": 2.54, "V–Rh": 2.57, "Rh–Rh": 2.63}, "neighbours": {"V1": "8 Rh at 2.57 to 2.72 Å, 1 Co at 2.65 Å and 3 V (2 at 2.72 and 1 at 2.81 Å) [anticuboctahedron]", "V2": "11 Rh at 2.60 to 2.73 Å and 1 V at 2.81 Å [anticuboctahedron]", "V3": "9 Rh at 2.60 to 2.73 Å, 2 V at 2.72 Å and 1 Co at 2.72 Å [anticuboctahedron]", "Co": "8 Rh at 2.54 to 2.74 Å, 2 Co at 2.58 Å and 2 V at 2.65 and 2.72 Å [anticuboctahedron]", "Rh1 and Rh2": "3 Co at 2.54 to 2.62 Å, 4 V at 2.57 to 2.71 Å and 5 Rh at 2.67 to 2.76 Å [anticuboctahedron]", "Rh3": "5 V at 2.60 to 2.72 Å, 6 Rh (2 at 2.63, 3 at 2.70 and 1 at 2.74 Å) and 1 Co at 2.74 Å [anticuboctahedron]", "Rh4": "8 Rh at 2.63 to 2.76 Å and 4 V (1 at 2.63, 2 at 2.65 and 1 at 2.73 Å) [anticuboctahedron]", "Rh5": "4 V (1 at 2.57, 2 at 2.60 and 1 at 2.73 Å), 7 Rh at 2.64 to 2.71 Å and 1 Co at 2.67 Å [anticuboctahedron]", "Rh6": "7 V at 2.63 to 2.72 Å and 5 Rh (1 at 2.65, 2 at 2.70 and 2 at 2.71 Å) [anticuboctahedron]"}, "lowest_mixture_of_other_formulas": [{"formula": "VRh3", "space_group": "P6_3/mmc", "share_of_atoms": 0.6, "formation_energy_eV_per_atom": -0.424, "structure_is_from": "the Materials Project"}, {"formula": "VRh", "space_group": "Cmmm", "share_of_atoms": 0.3, "formation_energy_eV_per_atom": -0.442, "structure_is_from": "the Materials Project"}, {"formula": "Co", "share_of_atoms": 0.1}], "energy_above_that_mixture_meV_per_atom": 37}, "notes_on_the_results": {"notes": ["The VRh₃ in the mixture lies 9 meV per atom below a measured form, which is in space group Pm-3m (COD 1523066)."]}, "run_times": {"relaxation_and_ground_state": ["The learned potential PET-OMat, first guess at the structure, which DFT may not use (20 atoms): 12 s on 4 vCPUs (AMD EPYC).", "r²SCAN single point, 2 runs (20 atoms, 36 k-points, spin-polarised): 71 to 80 s each on 4 vCPUs (Intel Xeon).", "r²SCAN single point, 19 runs: from 6 s (20 atoms, 168 k-points, light settings) to 2.5 min (40 atoms, 96 k-points, spin-polarised, light settings) on 16 vCPUs, summing to 20 min.", "r²SCAN relaxation, 3 runs (20 atoms, 144 k-points, spin-polarised): from 24 s to 89 s (both of those: 5 steps) on 16 vCPUs, summing to 3.3 min.", "r²SCAN single point with band energies (20 atoms, 336 k-points, bands at 252 k-points, spin-polarised): 2.6 min on 16 vCPUs (Intel Xeon).", "Together these used 7.2 vCPU-hours."]}}